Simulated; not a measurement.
{"series": "Wet etching of SiH(SiH₃)F–SiH₃, with 3 further water molecules", "what_changes": "the etchant", "about": "These values are gathered from the members' own records, and the series may have further members that aren't given here. A pair of members is compared in the methods that have both. The methods disagree on it if two put it in opposite orders, each by more than any stated margin, and it's otherwise too close to tell if one is within that margin. Signs are counted likewise. A percentage is null where the mean size is within the margin. Agreement between methods doesn't show that they're right.", "quantities": [{"quantity": "the free-energy barrier at 25 °C, in kJ/mol, as the largest rise from the separate reactants, their complex or an intermediate", "methods_and_checks": ["Each cluster is a free molecule, whose name gives the bond that breaks after a dash, or as atoms 1 and 2 of its SMILES, and one step's rate isn't a film's etch rate. The functionals' values are def2-TZVPD single points by PySCF 2.15.1, in SMD water unless another continuum is named, on B3LYP-D4's structures, which a learned potential proposed, and with B3LYP-D4's vibrations. Any CCSD(T) is Psi4 1.11's DLPNO, with MP2's correction to the basis limit and ωB97M-V's solvation. The separate reactants are the cluster alone, and the etchant with its waters, each at 1 mol/L but for water, which is pure. Every method's barrier is along the path whose top is the lowest found by ωB97M-V, though it may start from a minimum beside that path, and every method's highest free energy is on that same path, which needn't be the lowest by the other methods. These calculations missed their check against measurements. ωB97M-V's barriers are 13 kJ/mol (17%) off on average for molecules in water, and order 49 of 53 clearly different pairs rightly, but its differences are about as far off as the measured ones are large. Against films' etch rates it's 27 kJ/mol (30%) off for Si, Ge and their compounds, and 44 (54%) too low for metals' oxides. It orders only 24 of 35 clear pairs of films rightly, and wrongly makes nitride faster than silica in dilute HF, and Ge slower than Si in H₂O₂.", {"for": ["OH⁻", "H₃O⁺ (hydrolysis)", "water, helped by H₃PO₄", "OH⁻ with N(CH₃)₄⁺"], "about": "Water's own path also runs in such a bath, so a barrier above water's doesn't mean that this etchant slows the step."}, {"for": ["H₃O⁺ (hydrolysis)"], "about": "H₃O⁺ has to stay beside the bond, and one of its own few waters attacks, so its barrier is probably higher than in a bath. "}, {"for": ["OH⁻ with N(CH₃)₄⁺", "H₂O₂ with HF, as an oxidant", "H₂O₂ with F⁻, as an oxidant", "H₂O₂ with NH₃, as an oxidant", "H₂O₂ with HCl, as an oxidant", "peracetic acid with HF, as an oxidant"], "about": "The etchant's parts start together, and the cost of bringing them together from a dilute bath is left out."}, {"for": ["H₂O₂, as an oxidant", "HO₂⁻, as an oxidant", "peracetic acid, as an oxidant", "H₂O₂ with HF, as an oxidant", "H₂O₂ with F⁻, as an oxidant", "H₂O₂ with NH₃, as an oxidant", "H₂O₂ with HCl, as an oxidant", "peracetic acid with HF, as an oxidant"], "about": "In our oxidations by peroxides, ωB97M-V is on average 14 kJ/mol (about 12% of the barrier) above CCSD(T) at 100 highest saddles whose O–O is over 1.7 Å, by up to 49, but on average level with it at 292 shorter ones. So a barrier with a long O–O is probably too high, and its choice between two mechanisms with unlike O–O lengths is unreliable."}, {"for": ["H₂O₂, as an oxidant", "HO₂⁻, as an oxidant", "peracetic acid, as an oxidant", "H₂O₂ with HF, as an oxidant", "H₂O₂ with F⁻, as an oxidant", "H₂O₂ with NH₃, as an oxidant", "H₂O₂ with HCl, as an oxidant", "peracetic acid with HF, as an oxidant", "ClO⁻, as an oxidant"], "about": "The products' complex is the lowest oxidised form that was found, which may lie further steps beyond the last saddle."}, {"for": ["ClO⁻, as an oxidant"], "about": "The search sought only the transfer of the oxidant's O, and not of its Cl, which may be much faster."}], "members": [{"member": "water", "note": "Associative.", "ωB97M-V": 91.3, "PBE0-D3(BJ)": 89.6, "r²SCAN-D4": 82.9, "LC-ωPBE-D3(BJ)": 101.3, "CCSD(T)": 108.4, "ωB97M-V in C-PCM": 102.5}, {"member": "OH⁻", "note": "Associative.", "ωB97M-V": 30.0, "PBE0-D3(BJ)": 32.2, "r²SCAN-D4": 26.3, "LC-ωPBE-D3(BJ)": 36.2, "CCSD(T)": 39.2, "ωB97M-V in C-PCM": 29.7}, {"member": "H₃O⁺ (hydrolysis)", "note": "Associative.", "PBE0-D3(BJ)": 154.0, "r²SCAN-D4": 150.2, "LC-ωPBE-D3(BJ)": 167.7, "CCSD(T)": 174.8, "ωB97M-V in C-PCM": 184.1}, {"member": "water, helped by H₃PO₄", "note": "Associative.", "ωB97M-V": 104.2, "PBE0-D3(BJ)": 102.6, "r²SCAN-D4": 99.3, "LC-ωPBE-D3(BJ)": 115.9, "ωB97M-V in C-PCM": 117.7}, {"member": "OH⁻ with N(CH₃)₄⁺", "note": "Associative. Its zero leaves out the coming together of C₄H₁₂N⁺ and OH⁻ from a dilute bath, whose free energy is +6 kJ/mol by ωB97M-V at 1 mol/L, from three waters round each.", "ωB97M-V": 30.7, "PBE0-D3(BJ)": 30.9, "r²SCAN-D4": 33.1, "LC-ωPBE-D3(BJ)": 45.4, "ωB97M-V in C-PCM": 34.2}, {"member": "NH₂O⁻", "note": "Associative.", "ωB97M-V": 53.0, "PBE0-D3(BJ)": 61.0, "r²SCAN-D4": 58.8, "LC-ωPBE-D3(BJ)": 73.5, "CCSD(T)": 60.6, "ωB97M-V in C-PCM": 50.0}, {"member": "H₂O₂, as an oxidant", "note": "Oxidation in several steps.", "ωB97M-V": 73.7, "PBE0-D3(BJ)": 63.1, "r²SCAN-D4": 37.3, "LC-ωPBE-D3(BJ)": 88.3, "CCSD(T)": 80.2, "ωB97M-V in C-PCM": 83.8}, {"member": "HO₂⁻, as an oxidant", "note": "Oxidation in several steps. Its record lists a doubt.", "ωB97M-V": 33.0, "PBE0-D3(BJ)": 38.0, "r²SCAN-D4": 31.7, "LC-ωPBE-D3(BJ)": 49.1, "CCSD(T)": 40.7, "ωB97M-V in C-PCM": 33.2}, {"member": "peracetic acid, as an oxidant", "note": "Oxidation in several steps.", "ωB97M-V": 76.3, "PBE0-D3(BJ)": 63.4, "r²SCAN-D4": 32.6, "LC-ωPBE-D3(BJ)": 93.8, "ωB97M-V in C-PCM": 90.4}, {"member": "H₂O₂ with HF, as an oxidant", "note": "Oxidation in several steps. Its zero leaves out the coming together of HF and H₂O₂ from a dilute bath, whose free energy is +10 kJ/mol by ωB97M-V at 1 mol/L, from three waters round each. Its record lists a doubt.", "ωB97M-V": 81.2, "PBE0-D3(BJ)": 73.8, "r²SCAN-D4": 46.2, "LC-ωPBE-D3(BJ)": 97.8, "CCSD(T)": 87.6, "ωB97M-V in C-PCM": 91.2}, {"member": "H₂O₂ with F⁻, as an oxidant", "note": "Oxidation in several steps. Its zero leaves out the coming together of F⁻ and H₂O₂ from a dilute bath, whose free energy is −6 kJ/mol by ωB97M-V at 1 mol/L, from three waters round each.", "ωB97M-V": 66.5, "PBE0-D3(BJ)": 54.3, "r²SCAN-D4": 48.6, "LC-ωPBE-D3(BJ)": 87.7, "CCSD(T)": 62.0, "ωB97M-V in C-PCM": 54.8}, {"member": "H₂O₂ with NH₃, as an oxidant", "note": "Oxidation in several steps. Its zero leaves out the coming together of NH₃ and H₂O₂ from a dilute bath, whose free energy is +3 kJ/mol by ωB97M-V at 1 mol/L, from three waters round each.", "ωB97M-V": 35.8, "PBE0-D3(BJ)": 36.9, "r²SCAN-D4": 34.4, "LC-ωPBE-D3(BJ)": 57.9, "ωB97M-V in C-PCM": 41.7}, {"member": "H₂O₂ with HCl, as an oxidant", "note": "Oxidation in several steps. Its zero leaves out the coming together of Cl⁻, H₃O⁺ and H₂O₂ from a dilute bath, whose free energy is +42 kJ/mol by ωB97M-V at 1 mol/L, from three waters round each.", "ωB97M-V": 97.1, "PBE0-D3(BJ)": 89.6, "r²SCAN-D4": 61.3, "LC-ωPBE-D3(BJ)": 114.3, "CCSD(T)": 99.6, "ωB97M-V in C-PCM": 108.7}, {"member": "peracetic acid with HF, as an oxidant", "note": "Oxidation in several steps. Its zero leaves out the coming together of C₂H₄O₃ and HF from a dilute bath, whose free energy is +7 kJ/mol by ωB97M-V at 1 mol/L, from three waters round each.", "ωB97M-V": 81.6, "PBE0-D3(BJ)": 67.5, "r²SCAN-D4": 36.8, "LC-ωPBE-D3(BJ)": 96.5, "ωB97M-V in C-PCM": 92.4}, {"member": "ClO⁻, as an oxidant", "note": "Oxidation in several steps.", "ωB97M-V": 38.5, "PBE0-D3(BJ)": 37.4, "r²SCAN-D4": 34.5, "LC-ωPBE-D3(BJ)": 59.6, "CCSD(T)": 39.6, "ωB97M-V in C-PCM": 37.7}]}, {"quantity": "the path's highest free energy above the separate reactants at 25 °C, in kJ/mol", "methods_and_checks": ["Each cluster is a free molecule, whose name gives the bond that breaks after a dash, or as atoms 1 and 2 of its SMILES, and one step's rate isn't a film's etch rate. The functionals' values are def2-TZVPD single points by PySCF 2.15.1, in SMD water unless another continuum is named, on B3LYP-D4's structures, which a learned potential proposed, and with B3LYP-D4's vibrations. Any CCSD(T) is Psi4 1.11's DLPNO, with MP2's correction to the basis limit and ωB97M-V's solvation. The separate reactants are the cluster alone, and the etchant with its waters, each at 1 mol/L but for water, which is pure. Every method's barrier is along the path whose top is the lowest found by ωB97M-V, though it may start from a minimum beside that path, and every method's highest free energy is on that same path, which needn't be the lowest by the other methods. These calculations missed their check against measurements. ωB97M-V's barriers are 13 kJ/mol (17%) off on average for molecules in water, and order 49 of 53 clearly different pairs rightly, but its differences are about as far off as the measured ones are large. Against films' etch rates it's 27 kJ/mol (30%) off for Si, Ge and their compounds, and 44 (54%) too low for metals' oxides. It orders only 24 of 35 clear pairs of films rightly, and wrongly makes nitride faster than silica in dilute HF, and Ge slower than Si in H₂O₂.", {"for": ["OH⁻", "H₃O⁺ (hydrolysis)", "water, helped by H₃PO₄", "OH⁻ with N(CH₃)₄⁺"], "about": "Water's own path also runs in such a bath, so a barrier above water's doesn't mean that this etchant slows the step."}, {"for": ["H₃O⁺ (hydrolysis)"], "about": "H₃O⁺ has to stay beside the bond, and one of its own few waters attacks, so its barrier is probably higher than in a bath. "}, {"for": ["OH⁻ with N(CH₃)₄⁺", "H₂O₂ with HF, as an oxidant", "H₂O₂ with F⁻, as an oxidant", "H₂O₂ with NH₃, as an oxidant", "H₂O₂ with HCl, as an oxidant", "peracetic acid with HF, as an oxidant"], "about": "The etchant's parts start together, and the cost of bringing them together from a dilute bath is left out."}, {"for": ["H₂O₂, as an oxidant", "HO₂⁻, as an oxidant", "peracetic acid, as an oxidant", "H₂O₂ with HF, as an oxidant", "H₂O₂ with F⁻, as an oxidant", "H₂O₂ with NH₃, as an oxidant", "H₂O₂ with HCl, as an oxidant", "peracetic acid with HF, as an oxidant"], "about": "In our oxidations by peroxides, ωB97M-V is on average 14 kJ/mol (about 12% of the barrier) above CCSD(T) at 100 highest saddles whose O–O is over 1.7 Å, by up to 49, but on average level with it at 292 shorter ones. So a barrier with a long O–O is probably too high, and its choice between two mechanisms with unlike O–O lengths is unreliable."}, {"for": ["H₂O₂, as an oxidant", "HO₂⁻, as an oxidant", "peracetic acid, as an oxidant", "H₂O₂ with HF, as an oxidant", "H₂O₂ with F⁻, as an oxidant", "H₂O₂ with NH₃, as an oxidant", "H₂O₂ with HCl, as an oxidant", "peracetic acid with HF, as an oxidant", "ClO⁻, as an oxidant"], "about": "The products' complex is the lowest oxidised form that was found, which may lie further steps beyond the last saddle."}, {"for": ["ClO⁻, as an oxidant"], "about": "The search sought only the transfer of the oxidant's O, and not of its Cl, which may be much faster."}], "members": [{"member": "water", "ωB97M-V": 91.3, "PBE0-D3(BJ)": 89.6, "r²SCAN-D4": 82.9, "LC-ωPBE-D3(BJ)": 101.3, "CCSD(T)": 108.4, "ωB97M-V in C-PCM": 102.5}, {"member": "OH⁻", "ωB97M-V": 30.0, "PBE0-D3(BJ)": 32.2, "r²SCAN-D4": 26.3, "LC-ωPBE-D3(BJ)": 32.8, "CCSD(T)": 39.2, "ωB97M-V in C-PCM": 29.7}, {"member": "H₃O⁺ (hydrolysis)", "PBE0-D3(BJ)": 154.0, "r²SCAN-D4": 150.2, "LC-ωPBE-D3(BJ)": 167.7, "CCSD(T)": 174.8, "ωB97M-V in C-PCM": 184.1}, {"member": "water, helped by H₃PO₄", "ωB97M-V": 104.2, "PBE0-D3(BJ)": 102.6, "r²SCAN-D4": 99.3, "LC-ωPBE-D3(BJ)": 115.9, "ωB97M-V in C-PCM": 117.7}, {"member": "OH⁻ with N(CH₃)₄⁺", "ωB97M-V": 30.1, "PBE0-D3(BJ)": 30.5, "r²SCAN-D4": 30.4, "LC-ωPBE-D3(BJ)": 31.7, "ωB97M-V in C-PCM": 34.2}, {"member": "NH₂O⁻", "ωB97M-V": 36.3, "PBE0-D3(BJ)": 35.9, "r²SCAN-D4": 34.5, "LC-ωPBE-D3(BJ)": 45.7, "CCSD(T)": 39.3, "ωB97M-V in C-PCM": 43.9}, {"member": "H₂O₂, as an oxidant", "ωB97M-V": 73.7, "PBE0-D3(BJ)": 63.1, "r²SCAN-D4": 37.3, "LC-ωPBE-D3(BJ)": 88.3, "CCSD(T)": 80.2, "ωB97M-V in C-PCM": 83.8}, {"member": "HO₂⁻, as an oxidant", "ωB97M-V": 33.0, "PBE0-D3(BJ)": 38.0, "r²SCAN-D4": 31.7, "LC-ωPBE-D3(BJ)": 41.0, "CCSD(T)": 40.7, "ωB97M-V in C-PCM": 33.2}, {"member": "peracetic acid, as an oxidant", "ωB97M-V": 76.3, "PBE0-D3(BJ)": 63.4, "r²SCAN-D4": 32.6, "LC-ωPBE-D3(BJ)": 93.8, "ωB97M-V in C-PCM": 90.4}, {"member": "H₂O₂ with HF, as an oxidant", "ωB97M-V": 81.2, "PBE0-D3(BJ)": 73.8, "r²SCAN-D4": 46.2, "LC-ωPBE-D3(BJ)": 97.8, "CCSD(T)": 87.6, "ωB97M-V in C-PCM": 91.2}, {"member": "H₂O₂ with F⁻, as an oxidant", "ωB97M-V": 66.5, "PBE0-D3(BJ)": 54.3, "r²SCAN-D4": 48.6, "LC-ωPBE-D3(BJ)": 87.7, "CCSD(T)": 62.0, "ωB97M-V in C-PCM": 54.8}, {"member": "H₂O₂ with NH₃, as an oxidant", "ωB97M-V": 35.8, "PBE0-D3(BJ)": 36.9, "r²SCAN-D4": 34.4, "LC-ωPBE-D3(BJ)": 57.9, "ωB97M-V in C-PCM": 41.7}, {"member": "H₂O₂ with HCl, as an oxidant", "ωB97M-V": 97.1, "PBE0-D3(BJ)": 89.6, "r²SCAN-D4": 61.3, "LC-ωPBE-D3(BJ)": 114.3, "CCSD(T)": 99.6, "ωB97M-V in C-PCM": 108.7}, {"member": "peracetic acid with HF, as an oxidant", "ωB97M-V": 81.6, "PBE0-D3(BJ)": 67.5, "r²SCAN-D4": 36.8, "LC-ωPBE-D3(BJ)": 96.5, "ωB97M-V in C-PCM": 92.4}, {"member": "ClO⁻, as an oxidant", "ωB97M-V": 34.5, "PBE0-D3(BJ)": 37.4, "r²SCAN-D4": 34.5, "LC-ωPBE-D3(BJ)": 59.6, "CCSD(T)": 39.6, "ωB97M-V in C-PCM": 32.1}]}, {"quantity": "the free energy of the whole reaction with the neutral reagent, between separate molecules with no explicit water at 25 °C, in kJ/mol", "methods_and_checks": ["Each cluster is a free molecule, whose name gives the bond that breaks after a dash, or as atoms 1 and 2 of its SMILES, and one step's rate isn't a film's etch rate. The functionals' values are def2-TZVPD single points by PySCF 2.15.1, in SMD water unless another continuum is named, on B3LYP-D4's structures, which a learned potential proposed, and with B3LYP-D4's vibrations. Any CCSD(T) is Psi4 1.11's DLPNO, with MP2's correction to the basis limit and ωB97M-V's solvation. The separate reactants are the cluster alone, and the etchant with its waters, each at 1 mol/L but for water, which is pure.", "Against eight measured equilibria, ωB97M-V's net reactions are 28 kJ/mol (109%) too favourable for the four in which HF replaces a borate's OH, and 6 (47%) off on average for the rest."], "members": [{"member": "water", "ωB97M-V": -112.5, "PBE0-D3(BJ)": -91.4, "r²SCAN-D4": -105.7, "LC-ωPBE-D3(BJ)": -98.5, "CCSD(T)": -107.0, "ωB97M-V in C-PCM": -116.8}, {"member": "H₂O₂, as an oxidant", "ωB97M-V": -527.6, "PBE0-D3(BJ)": -500.8, "r²SCAN-D4": -515.2, "LC-ωPBE-D3(BJ)": -516.3, "CCSD(T)": -537.2, "ωB97M-V in C-PCM": -529.8}, {"member": "peracetic acid, as an oxidant", "ωB97M-V": -530.9, "PBE0-D3(BJ)": -501.8, "r²SCAN-D4": -509.1, "LC-ωPBE-D3(BJ)": -520.7, "CCSD(T)": -537.8, "ωB97M-V in C-PCM": -531.2}], "agreement": {"margin": 4.0, "all methods": {"on_each_member's_sign": {"agree": 3, "disagree": 0}, "on_each_pair's_order": {"agree": 2, "disagree": 1}}, "PBE0-D3(BJ) against ωB97M-V": {"on_each_member's_sign": {"agree": 3, "disagree": 0}, "on_each_pair's_order": {"agree": 2, "disagree": 0, "too_close_to_tell": 1}, "mean_difference": 25.7, "mean_absolute_difference_as_percent_of_the_mean_size": 6.6, "mean_absolute_difference_in_changes_between_members_as_percent_of_their_mean_size": 1.9}, "r²SCAN-D4 against ωB97M-V": {"on_each_member's_sign": {"agree": 3, "disagree": 0}, "on_each_pair's_order": {"agree": 2, "disagree": 0, "too_close_to_tell": 1}, "mean_difference": 13.7, "mean_absolute_difference_as_percent_of_the_mean_size": 3.5, "mean_absolute_difference_in_changes_between_members_as_percent_of_their_mean_size": 3.6}, "LC-ωPBE-D3(BJ) against ωB97M-V": {"on_each_member's_sign": {"agree": 3, "disagree": 0}, "on_each_pair's_order": {"agree": 2, "disagree": 0, "too_close_to_tell": 1}, "mean_difference": 11.8, "mean_absolute_difference_as_percent_of_the_mean_size": 3.0, "mean_absolute_difference_in_changes_between_members_as_percent_of_their_mean_size": 0.9}, "CCSD(T) against ωB97M-V": {"on_each_member's_sign": {"agree": 3, "disagree": 0}, "on_each_pair's_order": {"agree": 2, "disagree": 0, "too_close_to_tell": 1}, "mean_difference": -3.67, "mean_absolute_difference_as_percent_of_the_mean_size": 1.9, "mean_absolute_difference_in_changes_between_members_as_percent_of_their_mean_size": 3.6}, "ωB97M-V in C-PCM against ωB97M-V": {"on_each_member's_sign": {"agree": 3, "disagree": 0}, "on_each_pair's_order": {"agree": 2, "disagree": 0, "too_close_to_tell": 1}, "mean_difference": -2.27, "mean_absolute_difference_as_percent_of_the_mean_size": 0.6, "mean_absolute_difference_in_changes_between_members_as_percent_of_their_mean_size": 1.0}}}]}